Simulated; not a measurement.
{"formula": "NaPdNp2Se4", "space_group": "Cmcm", "property": "electric field gradients and quadrupole couplings", "method": {"name": "r²SCAN", "program": "dft", "known_error": "In our tests on 74 crystals, none a known magnet or with a U, 83 quadrupole couplings lay typically 10% from the measured ones, but small ones can be far off, and in four salts with nearly degenerate d orbitals Fe's Mössbauer splittings were mostly 1.6 to 3 times too large."}, "notes": ["The gradients are for atoms at rest. Vzz is the tensor's principal value of largest size. A coupling is the size of eQVzz/h, for the isotope's tabulated quadrupole moment Q (Stone, IAEA, INDC(NDS)-0833, 2021). A site's number counts its element's sites in the structure's order.", "Spin–orbit coupling is left out, which can move the gradients at and beside Np. In our tests it moved some heavy elements' by next to nothing, and Bi's in Bi₂Se₃ by over half.", "The gradients are those of the magnetic state, whose order, uneven filling of the orbitals or slight distortion can give a site a gradient or an asymmetry that the structure's symmetry forbids. Where it makes a site's atoms differ, the largest is given. An NQR line leaves out the hyperfine field of that order, which would split it.", "The remaining notes are on the crystal's structure and ground state.", "A partly filled 5f shell has several states in r²SCAN, and a calculation can end in one that is up to 0.1 eV per atom above the lowest, with another gap and another ranking of the magnetic orders. In our tests, r²SCAN's volumes for metals with moments on uranium, plutonium or americium ran from 6% too small to 15% too large.", "The ground state's moments on neptunium are the spins alone, without the orbital moments that spin–orbit coupling brings. The real moments on neptunium, and their order, may be quite different, and in many such metals they vanish.", "DFT can miss strong correlation in the 5f bands of neptunium, so the real states at the Fermi level may be quite different.", "r²SCAN can give a metal moments that are too large, or that the real one lacks, and can choose the wrong order."], "caution": "Some of these results are doubtful; see the notes after them.", "values": {"sites": {"Na": {"Vzz_1e21_V_per_m2": 0.24, "asymmetry": 0.77, "Vzz_axis": "along c", "isotope": "23Na", "quadrupole_coupling_size_MHz": 0.599, "highest_NQR_line_MHz": 0.328}, "Pd": {"Vzz_1e21_V_per_m2": null}, "Np": {"Vzz_1e21_V_per_m2": null}, "Se1": {"Vzz_1e21_V_per_m2": -4.95, "asymmetry": 0.65}, "Se2": {"Vzz_1e21_V_per_m2": -14.3, "asymmetry": 0.97}, "Se3": {"Vzz_1e21_V_per_m2": 9.85, "asymmetry": 0.02}}}, "structure": {"cell": {"a": 4.125, "b": 13.808, "c": 14.428}, "sites": [["Na", "4c", 0, 0.1215, 0.25], ["Pd", "4c", 0, 0.8474, 0.25], ["Np", "8f", 0, 0.3656, 0.0705], ["Se", "4a", 0, 0, 0], ["Se", "4c", 0, 0.4551, 0.25], ["Se", "8f", 0, 0.2743, 0.6135]], "relaxed_in": "r²SCAN", "starting_structure": "a calculated one from the Alexandria database"}, "ground_state": {"method": "r²SCAN", "program": "dft", "energy_above_hull_meV_per_atom": 53, "magnetic_order": "ferromagnetic"}, "notes_on_the_results": {"notes": ["In 10²¹ V/m², Vzz comes out as +1.12 (asymmetry 0.03) at Pd. That isn't given as a value, since it's what is left of large parts that cancel, on which our codes have disagreed.", "In 10²¹ V/m², Vzz comes out as +7.77 (asymmetry 0.84) at Np. That isn't given as a value, since the f shell may be partly filled, and this calculation can't be relied on for which of its orbitals are filled.", "At Se1, Se2 and Se3, a coarser mesh of k-points may change the gradient by up to a quarter, or by 0.04 × 10²¹ V/m² where it is small.", "Where the asymmetry is near 1, Vzz's sign and axis say little."]}, "run_times": {"this_property": ["r²SCAN single point with electric field gradients, 2 runs (16 atoms, spin-polarised): 2.0 min (240 k-points) and 21 min (576 k-points) on 32 vCPUs (Intel Xeon)."]}}